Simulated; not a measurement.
{"material": "A free film of monoclinic (P2₁/c) HfO2 with (010) faces, 6 layers of cations thick, at its crystal's own lattice, with 1 × (3 O replaced by 2 N) on each face of the cell", "series": ["A free film of monoclinic (P2₁/c) HfO2 with (010) faces, 6 layers of cations thick, at its crystal's own lattice, with both faces ended alike. What changes is the ending.", "A free film of HfO2 with faces that come from the fluorite cube's {100}, 6 layers of cations thick, at its crystal's own lattice, with 1 × (3 O replaced by 2 N) on each face of the cell. What changes is the phase and its face.", "A free film of a compound in the phase monoclinic (P2₁/c) with (010) faces, 6 layers of cations thick, at its crystal's own lattice, with 1 × (3 O replaced by 2 N) on each face of the cell. What changes is the compound."], "method": "Plane-wave PAW DFT in VASP 6.6.1, with static nuclei and a 600 eV cutoff, on a neutral periodic film of Hf12O18N4 with 14 Å of vacuum and a dipole correction. It was cut from the crystal's r²SCAN+rVV10 structure (indexed on a cell of 5.087, 5.183 and 5.249 Å at 90.0°, 99.3° and 90.0°), with a face of 5.087 × 5.249 Å at 80.7°. Energies are on a 2×2 k-mesh that is shifted off Γ. Levels are on a 2×2 one with Γ, which can miss a band's edge, and so are HSE06's energies, as differences from r²SCAN+rVV10's. One-shot HSE06 is HSE06's energy and levels on r²SCAN+rVV10's orbitals, without self-consistency. There is no vibrational energy, substrate or electrode. The learned potential PET-MAD, with an electrostatic term of ours, relaxed 668 arrangements of a face on 1 cut of the crystal, with the inside held, and then 24 whole films. It also relaxed 3 starts made from the forms that like films take at another thickness or strain, in a smaller cell or in a like compound. With steps from PET-MAD, r²SCAN+rVV10 relaxed 4 structures, and this is the lowest that keeps the phase. The others ended +0.00, +0.19 and +0.40 eV from it. No larger cell was searched, and no other phase unless this film or a like one fell into it. Every atom was free, with no symmetry. The other functionals' values are single points on that structure and on its crystal's. By our own marks, a film keeps its phase if at most a twentieth of its middle layers' bonds break, as few are new, and as vectors they lie within 0.42 Å of the crystal's on average. A bond that moves by over 1.2 Å counts as broken.", "known_errors": ["We have no measured energy for this sort of ending.", "The crystals' ionisation energies in HSE06, one-shot or self-consistent, against 9 from photoemission on oxides and GaN: 7% off on average (our mark is 10%), and 3 are too large in size; the changes between them are 71% off (mark 50%), and 24 of 27 go the right way. This missed our marks.", "A search with twice the effort, from another seed, found a lower form, by over 0.02 J/m², in 3 of 34 films with an ending or moved ions that keep their phase. The largest gain was 0.09 J/m², or 8% of their mean surface energy.", "The records give the forms so found, but a film with no such start may have missed as much.", "In PBEsol, Quantum ESPRESSO's energies for each area differ from VASP's by 1.1% on average, in 82 of our bare films.", "On average over the 348 of our bare HfO2 films that had both, one-shot HSE06 differs from self-consistent HSE06 by 0.3% in the energy for each area, +0.05 eV (+0.6%) in the ionisation energy and +0.13 eV (+2.5%) in the gap.", "Another code, our DFT code, with its own PAW files, puts the polar, antipolar and tetragonal crystals' r²SCAN+rVV10 energies over the monoclinic's within 2.1 meV per cation of VASP's, and within 3.5%."], "thickness_at_the_crystal's_density_nm": 1.55, "r²SCAN+rVV10_phase": "Of the 42 bonds that its middle has as cut, it has broken 0, and it has made 0 new. As vectors they lie 0.10 Å from the crystal's. The coordination there is 6.8. So it keeps its phase.", "energies": {"about": "The film's energy over that of its crystal and the gases, for the area of its two faces, so it's their mean. The cell takes up 4 NH3 and gives off 6 H2O, as free molecules at 0 K.", "surface_energy_J_per_m2": {"r²SCAN+rVV10": 5.625, "r²SCAN": 5.306, "PBEsol": 4.867, "LDA": 5.405, "one-shot HSE06": 4.842, "HSE06": 4.834, "spread_as_percent_of_the_main_value": 14}, "the_compound's_usual_phase": "monoclinic (P2₁/c)", "the_film's_energy_over_that_phase's_crystal_and_the_gases_meV_per_cation": {"r²SCAN+rVV10": 1541.9, "r²SCAN": 1454.3, "PBEsol": 1334.2, "LDA": 1481.5, "one-shot HSE06": 1327.1, "HSE06": 1324.9}, "coverage": "3.80 × (3 O replaced by 2 N) per nm²", "energy_of_the_change_from_the_bare_film_eV": {"for": "each (3 O replaced by 2 N)", "r²SCAN+rVV10": 6.298, "r²SCAN": 6.155, "PBEsol": 5.574, "LDA": 6.039, "one-shot HSE06": 5.607, "HSE06": 5.596, "methods_agree_on_the_sign": "yes"}}, "r²SCAN+rVV10_stress": {"about": "The film's stress beyond its crystal's, as the mean of its two faces. It's positive where a face would shrink, and x is along the cell's first axis.", "surface_stress_N_per_m": {"xx": -0.95, "yy": 1.55, "xy": 0.97}}, "levels_eV": {"the_top's_vacuum_over_the_bottom's": {"r²SCAN+rVV10": 0.0, "r²SCAN": 0.0, "PBEsol": 0.0, "LDA": 0.0, "HSE06": 0.0}, "about_the_edges": "Against the vacuum beside each face. The film's own edges are its last filled and first empty levels, wherever in the film they lie. The crystal's edges are those of the bulk, placed by the mean potential at the middle layers' cations, so they leave out surface states and confinement.", "the_film's_own_edges": {"r²SCAN+rVV10": {"top": {"ionisation_energy": 7.4, "electron_affinity": 4.56}, "bottom": {"ionisation_energy": 7.4, "electron_affinity": 4.56}, "gap": 2.84}, "one-shot HSE06": {"top": {"ionisation_energy": 7.96, "electron_affinity": 4.26}, "bottom": {"ionisation_energy": 7.95, "electron_affinity": 4.26}, "gap": 3.7}, "HSE06": {"top": {"ionisation_energy": 8.0, "electron_affinity": 4.34}, "bottom": {"ionisation_energy": 8.0, "electron_affinity": 4.34}, "gap": 3.66}}, "the_crystal's_edges": {"r²SCAN+rVV10": {"top": {"ionisation_energy": 8.27, "electron_affinity": 3.72}, "bottom": {"ionisation_energy": 8.27, "electron_affinity": 3.71}, "gap": 4.55}, "one-shot HSE06": {"top": {"ionisation_energy": 9.0, "electron_affinity": 3.25}, "bottom": {"ionisation_energy": 9.0, "electron_affinity": 3.25}, "gap": 5.75}, "HSE06": {"top": {"ionisation_energy": 9.02, "electron_affinity": 3.36}, "bottom": {"ionisation_energy": 9.02, "electron_affinity": 3.36}, "gap": 5.66}}, "change_in_the_crystal's_ionisation_energy_from_the_bare_film_as_the_faces'_mean": {"r²SCAN+rVV10": 0.0, "one-shot HSE06": 0.0, "HSE06": 0.0, "methods_agree_on_the_sign": "too close to tell"}}, "r²SCAN+rVV10_structure": {"about": "Coordinations are Hoppe's effective ones, with their weighted bond lengths. An anion's charge is Bader's, with its hydrogens'. A face's anions are those down to 1.2 Å under its outer layer of cations.", "space_group_within_0.05_A": "Pc", "its_cut_leaves_two_like_faces": true, "the_crystal": {"coordination": 6.8, "bond_A": 2.125, "bader_charge_e": 2.65, "anions": ["4 O on 3 cations at 2.08 Å, -1.30 e", "4 O on 4 cations at 2.19 Å, -1.35 e"]}, "layers_of_cations_from_the_top": {"coordination": [4.6, 6.1, 6.8, 6.8, 6.1, 4.6], "bond_A": [2.058, 2.134, 2.124, 2.124, 2.134, 2.058], "bader_charge_e": [2.47, 2.53, 2.65, 2.65, 2.53, 2.47]}, "spacings_between_them_A": [2.446, 2.605, 2.592, 2.605, 2.446], "their_changes_from_the_crystal's_percent": [-5.6, 0.5, 0.0, 0.5, -5.6], "each_face's_anions_and_any_foreign_ones_inside": {"top": ["2 N on 4 cations at 2.22 Å, -1.75 e", "2 O on 2 cations at 1.96 Å, -1.24 e"], "bottom": ["2 N on 4 cations at 2.22 Å, -1.75 e", "2 O on 2 cations at 1.96 Å, -1.24 e"]}, "cell_A": [[5.087, 0.0, 0.0], [0.849, 5.18, 0.0], [0.0, 0.0, 29.1]], "fractional_positions": {"O": "0.4995 0.4725 0.7586; 0.9960 0.9542 0.7459; 0.5146 0.4753 0.6694; 0.1007 0.6782 0.6090; 0.5587 0.9892 0.5893; 0.5641 0.4902 0.5853; 0.0666 0.1719 0.5768; 0.9328 0.8424 0.5167; 0.4480 0.5280 0.5008; 0.4480 0.0281 0.4992; 0.9328 0.3425 0.4833; 0.0665 0.6719 0.4232; 0.5639 0.9901 0.4147; 0.5585 0.4892 0.4107; 0.1004 0.1782 0.3910; 0.5141 0.9754 0.3306; 0.9953 0.4540 0.2542; 0.4984 0.9721 0.2414", "Hf": "0.7378 0.2319 0.7190; 0.2674 0.6973 0.7172; 0.7319 0.7042 0.6373; 0.2916 0.2776 0.6308; 0.2832 0.7996 0.5521; 0.7277 0.2154 0.5369; 0.7275 0.7154 0.4631; 0.2832 0.2996 0.4479; 0.2913 0.7776 0.3692; 0.7316 0.2042 0.3627; 0.2668 0.1973 0.2828; 0.7371 0.7317 0.2810", "N": "0.0108 0.4424 0.6849; 0.5047 0.9783 0.6820; 0.5043 0.4782 0.3180; 0.0103 0.9423 0.3151"}}, "run_times": ["a crystal's r²SCAN+rVV10 relaxation in VASP, with steps from PET-MAD (12 atoms): 473 s on 16 vCPUs (AMD EPYC).", "a search of the faces with the learned potential PET-MAD, 5 runs (34 to 36 atoms): 94 to 227 s each on 16 vCPUs (AMD EPYC, Intel Xeon).", "a film's r²SCAN+rVV10 relaxation in VASP, with steps from PET-MAD, 5 runs (34 to 36 atoms): 463 to 779 s each on 16 vCPUs (AMD EPYC, Intel Xeon).", "relaxations with the learned potential PET-MAD, 4 runs (34 to 36 atoms): 20 to 31 s each on 8 vCPUs (AMD EPYC, Intel Xeon).", "a film's single points in VASP, in r²SCAN+rVV10, r²SCAN, PBEsol and the LDA, with Bader's charges by critic2, 2 runs (34 to 36 atoms): 501 to 526 s each on 16 vCPUs (Intel Xeon).", "a film's one-shot HSE06 single point in VASP, after one in r²SCAN+rVV10, 2 runs (34 to 36 atoms): 273 to 325 s each on 16 vCPUs (Intel Xeon).", "a film's HSE06 single point in VASP, after one in r²SCAN+rVV10, 2 runs (34 to 36 atoms): 1,143 to 2,075 s each on 32 vCPUs (Intel Xeon).", "a crystal's single points in VASP, in r²SCAN+rVV10, r²SCAN, PBEsol and the LDA, with Bader's charges by critic2 (12 atoms): 205 s on 8 vCPUs (AMD EPYC).", "a crystal's one-shot HSE06 single point in VASP, after one in r²SCAN+rVV10, 2 runs (12 atoms): 109 to 135 s each on 8 vCPUs (AMD EPYC).", "a crystal's HSE06 single point in VASP, after one in r²SCAN+rVV10 (12 atoms): 406 s on 16 vCPUs (Intel Xeon).", "a crystal's single points in VASP, in r²SCAN+rVV10, r²SCAN, PBEsol and the LDA, with Bader's charges by critic2 (12 atoms): 176 s on 16 vCPUs (AMD EPYC).", "a crystal's HSE06 single point in VASP, after one in r²SCAN+rVV10 (12 atoms): 583 s on 32 vCPUs (AMD EPYC).", "a molecule's r²SCAN+rVV10 relaxation in VASP, and its single points in the other functionals, 2 runs (3 to 4 atoms): 344 to 457 s each on 16 vCPUs (AMD EPYC, Intel Xeon)."]}